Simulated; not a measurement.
{"formula": "Ca3B2N4", "space_group": "Pnnm", "property": "point defect", "of": {"defect": "N vacancy", "site": ["N", "8h", 0.2337, 0.4082, 0.1602]}, "method": {"name": "DD-RSH-CAM supercell at one k-point, with the atoms held where r²SCAN left them after a search in PBEsol, and corrected for its size", "program": "VASP 6.6.1, with our DFT code for the band gap and the permittivities, and pydefect 0.10.1 for the correction", "known_error": "Seven anion vacancies' levels were 0.2 eV from measured ones on average."}, "notes": ["Charges from +3 to +1 were calculated, in a supercell of 108 atoms whose images lie 12.6 Å apart. There, at one mean-value k-point, away from Γ, VASP relaxed six defect structures with PBEsol, and then, with r²SCAN, the best at each charge that the defect held. A relaxation stops, often at its first step in the second functional, once it is predicted to gain under 4 meV more in the first or 8 meV in the second, and that gain is counted. One that runs out of steps may have up to 50 meV left. The size correction (after Kumagai and Oba) uses a static permittivity of 13.5 to 14.4 by axis. Of three sites it is on the one that is lowest at a charge of +3, by 0.09 and 0.12 eV in PBEsol. Its other charges were started only there, and on another site its levels may differ. Of the four sites that N has, only three were calculated.", "The remaining notes are on the crystal's structure and ground state.", "The gap in r²SCAN is typically 20 to 30% too narrow, by our tests."], "caution": "Some of these results are doubtful; see the notes after them.", "structure": {"cell": {"a": 7.354, "b": 10.429, "c": 10.191}, "sites": [["Ca", "2a", 0, 0, 0], ["Ca", "2b", 0, 0, 0.5], ["Ca", "2c", 0, 0.5, 0], ["Ca", "4g", 0.2471, 0.2416, 0], ["Ca", "8h", 0.0096, 0.7394, 0.2536], ["B", "4g", 0.259, 0.7399, 0], ["B", "8h", 0.238, 0.0043, 0.2553], ["N", "4g", 0.0773, 0.7457, 0], ["N", "4g", 0.4392, 0.728, 0], ["N", "8h", 0.2067, 0.1031, 0.1762], ["N", "8h", 0.2337, 0.4082, 0.1602]], "relaxed_in": "r²SCAN", "starting_structure": "a calculated one from the Alexandria database"}, "values": {"host_band_gap_eV": 4.49, "stable_charges": [1, 0], "further_charges_may_be_stable": true, "transition_levels": [{"charges": "+1/0", "above_valence_band_eV": null, "below_conduction_band_eV": null}]}, "ground_state": {"method": "r²SCAN", "program": "our DFT code", "energy_above_hull_meV_per_atom": 0, "magnetic_order": "none"}, "notes_on_the_results": {"notes": ["VASP then ran DD-RSH-CAM on two of the defect's structures and on the perfect cell, with the atoms held. Those are the states that were stable in r²SCAN or might become so, and the hybrid hasn't tested any other charge. The valence-band top is the perfect cell's highest level, moved by r²SCAN's step from its k-point to the true top, and the gap of 4.5 eV is DD-RSH-CAM's by our DFT code. DD-RSH-CAM's share of exact exchange falls from 100% at short range to 25% at long range, which is the inverse of the crystal's electronic permittivity, and is half way between at 0.4 Å.", "As the Fermi level rises through the gap, the defect's charge goes from +1 to 0. (+1/0) isn't settled: at a charge of 0, the study in r²SCAN, with self-interaction taken out, traps its electron, and the hybrid binds it less than that study does, and by under 0.6 eV if at all, on a structure from that study. It isn't known whether the defect can turn negative.", "Counting from the valence-band top, the study from r²SCAN's energies, in HSE06's gap of 3.6 eV, has (+1/0) at 2.76 eV. That puts (+1/0) 0.81 eV below HSE06's conduction-band bottom. That study's energy at a charge of 0 isn't plain r²SCAN's, whose self-interaction tends to spread a carrier. The trapped electron's energy is taken from its orbital, as calculated in the same structure without that carrier. Not all of that study's levels are settled.", "At a charge of +1, its nearest B (at first 1.34 Å away) moves about 0.25 Å inwards.", "At a charge of +1, DD-RSH-CAM leaves a force of 0.7 eV/Å, net of any in the perfect cell, on an atom, so that state might gain up to some tenths of an eV by relaxing. With self-interaction taken out, the study in r²SCAN traps an electron 0.81 eV from the conduction-band bottom, at a charge of 0. Methods can differ by half an eV or more on such a carrier, even on one structure.", "These further numbers aren't settled. A state at a charge of 0 isn't counted, since a carrier is bound less than in r²SCAN with its self-interaction taken out. If it is counted, then by DD-RSH-CAM's own states, at +1 and 0, (+1/0) lies 0.47 eV below the conduction-band bottom.", "No starting structure put a second electron into the first one's distortion, so a state with two may lie lower than any here, which would deepen its level or add one.", "Another form of this crystal is 3 meV per atom lower, so this one may be unstable to a distortion that this supercell can't hold."]}, "run_times": {"this_property": ["Our DFT code, r²SCAN DFPT permittivity and Born charges with their ground state (54 atoms, 24 k-points, further k-points of its own for the field's response): 72 s on 16 vCPUs (Intel Xeon).", "Our DFT code, RPA@r²SCAN dielectric matrix at one q-point with its ground state (54 atoms, 2 k-points, 3,260 empty bands, 100 eV screening cutoff): 7.8 min on 16 vCPUs (Intel Xeon).", "Our DFT code, DD-RSH-CAM single point (54 atoms, 3×3×3 k-mesh): 14 min on 32 vCPUs (Intel Xeon).", "Our DFT code, r²SCAN single point (54 atoms, 3×3×3 k-mesh): 15 s on 16 vCPUs (AMD EPYC).", "Our DFT code, HSE06 single point (54 atoms, 3×3×3 k-mesh): 4.8 min on 32 vCPUs (AMD EPYC).", "Our DFT code, r²SCAN single point with band energies (54 atoms, 36 k-points, bands at 4 k-points): 28 s on 16 vCPUs (AMD EPYC).", "Our DFT code, r²SCAN DFPT Γ-point phonons, permittivity and Born charges with their ground state (54 atoms, 24 k-points, further k-points of its own for the field's response): 4.8 min on 16 vCPUs (AMD EPYC).", "pydefect, finite-size charge corrections, 12 runs: 2 to 5 s each on 4 vCPUs, summing to 34 s.", "Its runs, timed or not, include those on the perfect crystal, and the semilocal search for the defect's structures."]}}